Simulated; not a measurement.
{"material": "amorphous Zr₀.₈Si₀.₂O₁.₇₁N₀.₁₉ on 4H-SiC", "family": "amorphous insulators on GaN and silicon carbide", "design": {"channel": "4H-SiC", "host": "Zr", "guest": "Si", "share": 0.2, "nitrogen": 0.1}, "what": "one periodic stack of amorphous Zr₀.₈Si₀.₂O₁.₇₁N₀.₁₉ and 4H-SiC(0001), with two interfaces", "formula": "Zr28C120H24N8O70Si127", "method": "Quenched from the melt with the learned potential PET-MAD, and partly relaxed in r²SCAN with the channel's inner planes held. The barriers use this stack's line-up, HSE06 edges for the channel, and dielectric-dependent PBE0 edges for the vibrating glass. The channel is two mirrored halves, whose backs are capped with hydrogen and face each other across a gap.", "check_against_measurements": {"summary": "Barriers for holes were compared with 18 photoemission values from three groups, mostly of simple oxides on GaN. A change of insulator within one group's values was 0.63 eV off, against 1.03 eV for predicting no change, but among the metal oxides alone it was hardly better than predicting no change. Barriers for electrons failed the same check (1.6 eV off, no better than no change), and oxynitrides, the interface's own dipole and the other properties are unchecked.", "properties": {"barrier for holes": {"bar": "missed, with an error in a change of 0.63 eV, where 0.5 was allowed and predicting no change gives 1.03", "least_change_taken_as_resolved": "0.65 eV"}}, "failed": {"barrier for electrons": "an error in a change of 1.63 eV, against a bar of 0.50 and 1.60 for predicting no change"}}, "known_limit": "Against 12 measured cases on GaN and SiC, ten of this method's conduction edges were within about 0.8 eV, as often high as low. MgO's was about 3 eV too low, and that of an oxide of Al and Ti 1.5 eV too high. So a change in the barrier for electrons between insulators was no better than predicting none.", "caveats": ["By our own rule, a cell is partly crystallised if its cations' strongest Bragg peak is over half a perfect crystal's. Glassy ones have 0.15 to 0.4 of it, and some lie between.", "The hybrid's gaps of these glasses can miss those of real films by about 2 eV either way. Silica's is 9.9 eV against a measured 8.9 (Afanas'ev and Stesmans, 2000), and MgO's barriers on GaN are 2.3 eV for holes and 0.1 for electrons, against a measured 1.2 and 2.8 (Supardan and colleagues, 2019)."], "quench_ps": 13.8, "partly_crystallised": false, "strongest_bragg_peak_of_the_cations": 0.239, "barriers_ev": {"electrons": 0.658, "holes": 1.39}, "r2scan_gap_at_one_k_point_ev": 2.908, "largest_force_left_ev_angstrom": 0.089, "structure_from_learned_potential": {"lattice_angstrom": [[9.228, 5.328, 0.0], [-9.228, 5.328, 0.0], [0.0, 0.0, 44.714]], "sites_fractional": [["Si", 0.0004, 0.5017, 0.6139], ["Si", 0.1616, 0.8323, 0.6125], ["Si", 0.0008, 0.0061, 0.6114], ["Si", 0.1693, 0.3362, 0.6124], ["Si", 0.3313, 0.673, 0.6138], ["Si", 0.3306, 0.1689, 0.6127], ["Si", 0.5003, 0.5044, 0.6128], ["Si", 0.6646, 0.8336, 0.6142], ["Si", 0.5032, 0.0051, 0.6129], ["Si", 0.6645, 0.3363, 0.6107], ["Si", 0.8334, 0.6719, 0.6137], ["Si", 0.8343, 0.1704, 0.6122], ["C", 0.1647, 0.6679, 0.5987], ["C", 0.333, 0.0005, 0.6002], ["C", 0.167, 0.1699, 0.5975], ["C", 0.3341, 0.5066, 0.5994], ["C", 0.4999, 0.8369, 0.5996], ["C", 0.4979, 0.3359, 0.5984], ["C", 0.6676, 0.6701, 0.599], ["C", 0.8305, 0.0016, 0.5994], ["C", 0.6672, 0.1695, 0.5977], ["C", 0.8341, 0.5043, 0.5997], ["C", 0.9986, 0.8363, 0.5985], ["C", 0.0008, 0.3358, 0.5993], ["Si", 0.1663, 0.6666, 0.5567], ["Si", 0.3333, 0.9999, 0.557], ["Si", 0.1668, 0.1673, 0.5561], ["Si", 0.3335, 0.5015, 0.5569], ["Si", 0.4999, 0.8338, 0.5569], ["Si", 0.4993, 0.3338, 0.5564], ["Si", 0.667, 0.6674, 0.5568], ["Si", 0.8324, 0.0, 0.5568], ["Si", 0.6666, 0.1667, 0.556], ["Si", 0.8338, 0.5012, 0.5569], ["Si", 0.9995, 0.8335, 0.5565], ["Si", 0.0001, 0.3338, 0.5568], ["C", 0.1667, 0.5, 0.5426], ["C", 0.3333, 0.8333, 0.5426], ["C", 0.1667, 1.0, 0.5426], ["C", 0.3333, 0.3333, 0.5426], ["C", 0.5, 0.6667, 0.5426], ["C", 0.5, 0.1667, 0.5426], ["C", 0.6667, 0.5, 0.5426], ["C", 0.8333, 0.8333, 0.5426], ["C", 0.6667, 1.0, 0.5426], ["C", 0.8333, 0.3333, 0.5426], ["C", 0.0, 0.6667, 0.5426], ["C", 0.0, 0.1667, 0.5426], ["Si", 0.1667, 0.5, 0.5003], ["Si", 0.3333, 0.8333, 0.5003], ["Si", 0.1667, 1.0, 0.5003], ["Si", 0.3333, 0.3333, 0.5003], ["Si", 0.5, 0.6667, 0.5003], ["Si", 0.5, 0.1667, 0.5003], ["Si", 0.6667, 0.5, 0.5003], ["Si", 0.8333, 0.8333, 0.5003], ["Si", 0.6667, 1.0, 0.5003], ["Si", 0.8333, 0.3333, 0.5003], ["Si", 0.0, 0.6667, 0.5003], ["Si", 0.0, 0.1667, 0.5003], ["C", 0.1667, 0.6667, 0.4862], ["C", 0.3333, 0.0, 0.4862], ["C", 0.1667, 0.1667, 0.4862], ["C", 0.3333, 0.5, 0.4862], ["C", 0.5, 0.8333, 0.4862], ["C", 0.5, 0.3333, 0.4862], ["C", 0.6667, 0.6667, 0.4862], ["C", 0.8333, 0.0, 0.4862], ["C", 0.6667, 0.1667, 0.4862], ["C", 0.8333, 0.5, 0.4862], ["C", 0.0, 0.8333, 0.4862], ["C", 0.0, 0.3333, 0.4862], ["Si", 0.1667, 0.6667, 0.4439], ["Si", 0.3333, 0.0, 0.4439], ["Si", 0.1667, 0.1667, 0.4439], ["Si", 0.3333, 0.5, 0.4439], ["Si", 0.5, 0.8333, 0.4439], ["Si", 0.5, 0.3333, 0.4439], ["Si", 0.6667, 0.6667, 0.4439], ["Si", 0.8333, 0.0, 0.4439], ["Si", 0.6667, 0.1667, 0.4439], ["Si", 0.8333, 0.5, 0.4439], ["Si", 0.0, 0.8333, 0.4439], ["Si", 0.0, 0.3333, 0.4439], ["C", 1.0, 0.5, 0.43], ["C", 0.1667, 0.8333, 0.43], ["C", 0.0, 0.0, 0.43], ["C", 0.1667, 0.3333, 0.43], ["C", 0.3333, 0.6667, 0.43], ["C", 0.3333, 0.1667, 0.43], ["C", 0.5, 0.5, 0.43], ["C", 0.6667, 0.8333, 0.43], ["C", 0.5, 1.0, 0.43], ["C", 0.6667, 0.3333, 0.43], ["C", 0.8333, 0.6667, 0.43], ["C", 0.8333, 0.1667, 0.43], ["Si", 1.0, 0.5, 0.3876], ["Si", 0.1667, 0.8333, 0.3876], ["Si", 0.0, 0.0, 0.3876], ["Si", 0.1667, 0.3333, 0.3876], ["Si", 0.3333, 0.6667, 0.3876], ["Si", 0.3333, 0.1667, 0.3876], ["Si", 0.5, 0.5, 0.3876], ["Si", 0.6667, 0.8333, 0.3876], ["Si", 0.5, 1.0, 0.3876], ["Si", 0.6667, 0.3333, 0.3876], ["Si", 0.8333, 0.6667, 0.3876], ["Si", 0.8333, 0.1667, 0.3876], ["C", 0.1667, 0.6667, 0.3735], ["C", 0.3333, 0.0, 0.3735], ["C", 0.1667, 0.1667, 0.3735], ["C", 0.3333, 0.5, 0.3735], ["C", 0.5, 0.8333, 0.3735], ["C", 0.5, 0.3333, 0.3735], ["C", 0.6667, 0.6667, 0.3735], ["C", 0.8333, 0.0, 0.3735], ["C", 0.6667, 0.1667, 0.3735], ["C", 0.8333, 0.5, 0.3735], ["C", 0.0, 0.8333, 0.3735], ["C", 0.0, 0.3333, 0.3735], ["H", 0.1667, 0.6667, 0.3496], ["H", 0.3333, 0.0, 0.3496], ["H", 0.1667, 0.1667, 0.3496], ["H", 0.3333, 0.5, 0.3496], ["H", 0.5, 0.8333, 0.3496], ["H", 0.5, 0.3333, 0.3496], ["H", 0.6667, 0.6667, 0.3496], ["H", 0.8333, 0.0, 0.3496], ["H", 0.6667, 0.1667, 0.3496], ["H", 0.8333, 0.5, 0.3496], ["H", 0.0, 0.8333, 0.3496], ["H", 0.0, 0.3333, 0.3496], ["Si", 0.9989, 0.5046, 0.9992], ["Si", 0.1632, 0.8326, 0.0007], ["Si", 0.9981, 0.9998, 0.9981], ["Si", 0.1651, 0.33, 1.0], ["Si", 0.3321, 0.6642, 0.9985], ["Si", 0.3308, 0.1649, 0.0016], ["Si", 0.5031, 0.4995, 0.9989], ["Si", 0.6645, 0.8345, 0.9997], ["Si", 0.488, 0.9923, 0.0016], ["Si", 0.6655, 0.3344, 0.0006], ["Si", 0.8317, 0.6666, 0.9989], ["Si", 0.8395, 0.1728, 0.0013], ["C", 0.1676, 0.6679, 0.0135], ["C", 0.328, 0.9978, 0.0155], ["C", 0.1634, 0.1649, 0.0142], ["C", 0.3338, 0.4976, 0.0123], ["C", 0.4964, 0.8305, 0.0139], ["C", 0.4985, 0.3333, 0.0143], ["C", 0.6655, 0.6674, 0.0136], ["C", 0.833, 0.0013, 0.0135], ["C", 0.6632, 0.1628, 0.0128], ["C", 0.8323, 0.5009, 0.0145], ["C", 0.9969, 0.8332, 0.0132], ["C", 0.0036, 0.3388, 0.0143], ["Si", 0.1669, 0.6668, 0.056], ["Si", 0.3321, 0.9993, 0.0571], ["Si", 0.1656, 0.1662, 0.0563], ["Si", 0.3336, 0.4995, 0.0557], ["Si", 0.4992, 0.8325, 0.0563], ["Si", 0.5, 0.3341, 0.0564], ["Si", 0.6665, 0.6665, 0.0559], ["Si", 0.8336, 0.0, 0.056], ["Si", 0.666, 0.166, 0.0561], ["Si", 0.8334, 0.5006, 0.0562], ["Si", 0.9991, 0.8332, 0.0559], ["Si", 0.001, 0.3346, 0.0564], ["C", 0.1667, 0.5, 0.0703], ["C", 0.3333, 0.8333, 0.0703], ["C", 0.1667, 1.0, 0.0703], ["C", 0.3333, 0.3333, 0.0703], ["C", 0.5, 0.6667, 0.0703], ["C", 0.5, 0.1667, 0.0703], ["C", 0.6667, 0.5, 0.0703], ["C", 0.8333, 0.8333, 0.0703], ["C", 0.6667, 1.0, 0.0703], ["C", 0.8333, 0.3333, 0.0703], ["C", 0.0, 0.6667, 0.0703], ["C", 0.0, 0.1667, 0.0703], ["Si", 0.1667, 0.5, 0.1126], ["Si", 0.3333, 0.8333, 0.1126], ["Si", 0.1667, 1.0, 0.1126], ["Si", 0.3333, 0.3333, 0.1126], ["Si", 0.5, 0.6667, 0.1126], ["Si", 0.5, 0.1667, 0.1126], ["Si", 0.6667, 0.5, 0.1126], ["Si", 0.8333, 0.8333, 0.1126], ["Si", 0.6667, 1.0, 0.1126], ["Si", 0.8333, 0.3333, 0.1126], ["Si", 0.0, 0.6667, 0.1126], ["Si", 0.0, 0.1667, 0.1126], ["C", 0.1667, 0.6667, 0.1267], ["C", 0.3333, 0.0, 0.1267], ["C", 0.1667, 0.1667, 0.1267], ["C", 0.3333, 0.5, 0.1267], ["C", 0.5, 0.8333, 0.1267], ["C", 0.5, 0.3333, 0.1267], ["C", 0.6667, 0.6667, 0.1267], ["C", 0.8333, 0.0, 0.1267], ["C", 0.6667, 0.1667, 0.1267], ["C", 0.8333, 0.5, 0.1267], ["C", 0.0, 0.8333, 0.1267], ["C", 0.0, 0.3333, 0.1267], ["Si", 0.1667, 0.6667, 0.1689], ["Si", 0.3333, 0.0, 0.1689], ["Si", 0.1667, 0.1667, 0.1689], ["Si", 0.3333, 0.5, 0.1689], ["Si", 0.5, 0.8333, 0.1689], ["Si", 0.5, 0.3333, 0.1689], ["Si", 0.6667, 0.6667, 0.1689], ["Si", 0.8333, 0.0, 0.1689], ["Si", 0.6667, 0.1667, 0.1689], ["Si", 0.8333, 0.5, 0.1689], ["Si", 0.0, 0.8333, 0.1689], ["Si", 0.0, 0.3333, 0.1689], ["C", 1.0, 0.5, 0.1829], ["C", 0.1667, 0.8333, 0.1829], ["C", 0.0, 0.0, 0.1829], ["C", 0.1667, 0.3333, 0.1829], ["C", 0.3333, 0.6667, 0.1829], ["C", 0.3333, 0.1667, 0.1829], ["C", 0.5, 0.5, 0.1829], ["C", 0.6667, 0.8333, 0.1829], ["C", 0.5, 1.0, 0.1829], ["C", 0.6667, 0.3333, 0.1829], ["C", 0.8333, 0.6667, 0.1829], ["C", 0.8333, 0.1667, 0.1829], ["Si", 1.0, 0.5, 0.2252], ["Si", 0.1667, 0.8333, 0.2252], ["Si", 0.0, 0.0, 0.2252], ["Si", 0.1667, 0.3333, 0.2252], ["Si", 0.3333, 0.6667, 0.2252], ["Si", 0.3333, 0.1667, 0.2252], ["Si", 0.5, 0.5, 0.2252], ["Si", 0.6667, 0.8333, 0.2252], ["Si", 0.5, 1.0, 0.2252], ["Si", 0.6667, 0.3333, 0.2252], ["Si", 0.8333, 0.6667, 0.2252], ["Si", 0.8333, 0.1667, 0.2252], ["C", 0.1667, 0.6667, 0.2393], ["C", 0.3333, 0.0, 0.2393], ["C", 0.1667, 0.1667, 0.2393], ["C", 0.3333, 0.5, 0.2393], ["C", 0.5, 0.8333, 0.2393], ["C", 0.5, 0.3333, 0.2393], ["C", 0.6667, 0.6667, 0.2393], ["C", 0.8333, 0.0, 0.2393], ["C", 0.6667, 0.1667, 0.2393], ["C", 0.8333, 0.5, 0.2393], ["C", 0.0, 0.8333, 0.2393], ["C", 0.0, 0.3333, 0.2393], ["H", 0.1667, 0.6667, 0.2633], ["H", 0.3333, 0.0, 0.2633], ["H", 0.1667, 0.1667, 0.2633], ["H", 0.3333, 0.5, 0.2633], ["H", 0.5, 0.8333, 0.2633], ["H", 0.5, 0.3333, 0.2633], ["H", 0.6667, 0.6667, 0.2633], ["H", 0.8333, 0.0, 0.2633], ["H", 0.6667, 0.1667, 0.2633], ["H", 0.8333, 0.5, 0.2633], ["H", 0.0, 0.8333, 0.2633], ["H", 0.0, 0.3333, 0.2633], ["O", 0.0174, 0.5084, 0.7156], ["Zr", 0.4055, 0.897, 0.807], ["O", 0.8193, 0.1794, 0.6496], ["Zr", 0.5051, 0.7992, 0.6842], ["O", 0.0305, 0.8265, 0.7587], ["Zr", 0.2068, 0.9825, 0.7381], ["O", 0.6883, 0.3733, 0.844], ["O", 0.4815, 0.3672, 0.6951], ["O", 0.2583, 0.9587, 0.7878], ["O", 0.6618, 0.1253, 0.8675], ["O", 0.7341, 0.5356, 0.7214], ["O", 0.3057, 0.6837, 0.7081], ["Zr", 0.9291, 0.4728, 0.7705], ["O", 0.1811, 0.1354, 0.7638], ["O", 0.3217, 0.1706, 0.6486], ["O", 0.0379, 0.946, 0.8276], ["Zr", 0.4429, 0.6324, 0.926], ["Zr", 0.2214, 0.5406, 0.743], ["O", 0.706, 0.019, 0.9176], ["O", 0.5751, 0.9565, 0.7122], ["O", 0.3405, 0.6563, 0.9622], ["O", 0.0012, 0.011, 0.6476], ["N", 0.9961, 0.0066, 0.9595], ["O", 0.374, 0.7163, 0.8948], ["O", 0.4366, 0.3012, 0.8798], ["O", 0.1325, 0.8169, 0.7047], ["O", 0.6378, 0.7085, 0.9106], ["O", 0.5008, 0.1287, 0.9142], ["Si", 0.2905, 0.2929, 0.8912], ["O", 0.8341, 0.9848, 0.8784], ["O", 0.5066, 0.5083, 0.6489], ["N", 0.6279, 0.6492, 0.7808], ["O", 0.4763, 0.3972, 0.8096], ["O", 0.1593, 0.4865, 0.8521], ["O", 0.2162, 0.1538, 0.9163], ["Zr", 0.2027, 0.6726, 0.8728], ["O", 0.1949, 0.8406, 0.9055], ["O", 0.5269, 0.5016, 0.9609], ["O", 0.835, 0.6833, 0.651], ["Zr", 0.5904, 0.3124, 0.7241], ["O", 0.8445, 0.7987, 0.7051], ["Si", 0.6771, 0.4947, 0.948], ["Zr", 0.0127, 0.882, 0.6778], ["O", 0.7136, 0.2353, 0.696], ["O", 0.5502, 0.6665, 0.7056], ["O", 0.0101, 0.5071, 0.6504], ["O", 0.9325, 0.8152, 0.9055], ["Zr", 0.3075, 0.0103, 0.9337], ["O", 0.9164, 0.6748, 0.844], ["Zr", 0.2727, 0.2752, 0.6801], ["Zr", 0.624, 0.3048, 0.8858], ["Zr", 0.9445, 0.2901, 0.712], ["O", 0.5361, 0.862, 0.8314], ["O", 0.9181, 0.2365, 0.8598], ["Zr", 0.668, 0.8431, 0.8019], ["O", 0.1554, 0.0741, 0.7018], ["O", 0.9996, 0.1913, 0.9167], ["O", 0.65, 0.8228, 0.6507], ["Si", 0.7968, 0.1197, 0.8869], ["O", 0.8528, 0.9137, 0.774], ["N", 0.8228, 0.6562, 0.9601], ["N", 0.662, 0.338, 0.9624], ["O", 0.154, 0.3125, 0.962], ["Zr", 0.7997, 0.8862, 0.9276], ["N", 0.4409, 0.1084, 0.7425], ["O", 0.8532, 0.2001, 0.9648], ["N", 0.5361, 0.1208, 0.8034], ["O", 0.4914, 0.3696, 0.7568], ["O", 0.1788, 0.334, 0.6484], ["Zr", 0.142, 0.6583, 0.6807], ["O", 0.1476, 0.6334, 0.7713], ["Zr", 0.0575, 0.7932, 0.8062], ["O", 0.6614, 0.3186, 0.6474], ["O", 0.6591, 0.8361, 0.9633], ["Zr", 0.4, 0.1845, 0.7861], ["Si", 0.4793, 0.4869, 0.7789], ["O", 0.1621, 0.8368, 0.9633], ["Zr", 0.8129, 0.7254, 0.7511], ["N", 0.0038, 0.5192, 0.9612], ["Si", 0.0967, 0.1612, 0.9408], ["Zr", 0.7167, 0.5586, 0.8213], ["Zr", 0.6572, 0.1467, 0.9457], ["Zr", 0.903, 0.8506, 0.8616], ["O", 0.3092, 0.4323, 0.9094], ["O", 0.9017, 0.3862, 0.809], ["O", 0.2177, 0.7826, 0.8335], ["Zr", 0.006, 0.3848, 0.9309], ["O", 0.5341, 0.0289, 0.6507], ["O", 0.0326, 0.3461, 0.7561], ["O", 0.8057, 0.2766, 0.9092], ["O", 0.339, 0.4952, 0.7697], ["O", 0.039, 0.5535, 0.9029], ["O", 0.75, 0.2965, 0.7509], ["Si", 0.6766, 0.1858, 0.6617], ["Zr", 0.0085, 0.693, 0.9317], ["O", 0.4654, 0.9886, 0.9642], ["O", 0.32, 0.1511, 0.9656], ["Zr", 0.7365, 0.2086, 0.8256], ["O", 0.7173, 0.7422, 0.837], ["N", 0.8551, 0.6075, 0.7862], ["Zr", 0.6346, 0.0609, 0.7511], ["O", 0.5132, 0.8628, 0.7728], ["O", 0.0718, 0.252, 0.8126], ["O", 0.8477, 0.1077, 0.7356], ["O", 0.1784, 0.253, 0.864], ["O", 0.7731, 0.0814, 0.7945], ["Si", 0.0859, 0.3137, 0.8463], ["O", 0.1551, 0.3513, 0.7066], ["Zr", 0.9932, 0.1413, 0.775], ["O", 0.1394, 0.8165, 0.6492], ["O", 0.7005, 0.4817, 0.9123], ["O", 0.3273, 0.6965, 0.6507], ["Zr", 0.6578, 0.5945, 0.6837]]}, "structure_after_r2scan": {"lattice_angstrom": [[9.228, 5.328, 0.0], [-9.228, 5.328, 0.0], [0.0, 0.0, 44.714]], "sites_fractional": [["Si", 0.0017, 0.5006, 0.6139], ["Si", 0.1628, 0.831, 0.6125], ["Si", 0.0013, 0.0045, 0.6117], ["Si", 0.1704, 0.3345, 0.6128], ["Si", 0.3325, 0.6717, 0.6136], ["Si", 0.3318, 0.1671, 0.6126], ["Si", 0.501, 0.5025, 0.6133], ["Si", 0.6659, 0.8324, 0.6139], ["Si", 0.5041, 0.0039, 0.6128], ["Si", 0.666, 0.3348, 0.611], ["Si", 0.8342, 0.67, 0.6136], ["Si", 0.836, 0.1692, 0.6118], ["C", 0.1658, 0.6669, 0.5987], ["C", 0.334, 0.9993, 0.6001], ["C", 0.1676, 0.1683, 0.5977], ["C", 0.335, 0.505, 0.5996], ["C", 0.501, 0.8359, 0.5996], ["C", 0.4994, 0.3347, 0.5987], ["C", 0.6678, 0.6682, 0.5991], ["C", 0.8318, 0.0005, 0.5993], ["C", 0.6683, 0.1686, 0.5977], ["C", 0.8349, 0.5027, 0.5998], ["C", 0.9995, 0.8353, 0.5986], ["C", 0.0024, 0.3349, 0.5993], ["Si", 0.1664, 0.6663, 0.5567], ["Si", 0.3334, 0.9995, 0.557], ["Si", 0.1669, 0.167, 0.5563], ["Si", 0.3337, 0.5011, 0.557], ["Si", 0.5, 0.8336, 0.5569], ["Si", 0.4996, 0.3337, 0.5566], ["Si", 0.667, 0.6669, 0.5569], ["Si", 0.8327, 0.9997, 0.5567], ["Si", 0.6667, 0.1665, 0.556], ["Si", 0.8339, 0.5009, 0.5569], ["Si", 0.9996, 0.8333, 0.5566], ["Si", 0.0006, 0.3337, 0.5568], ["C", 0.1667, 0.5, 0.5426], ["C", 0.3333, 0.8333, 0.5426], ["C", 0.1667, 1.0, 0.5426], ["C", 0.3333, 0.3333, 0.5426], ["C", 0.5, 0.6667, 0.5426], ["C", 0.5, 0.1667, 0.5426], ["C", 0.6667, 0.5, 0.5426], ["C", 0.8333, 0.8333, 0.5426], ["C", 0.6667, 1.0, 0.5426], ["C", 0.8333, 0.3333, 0.5426], ["C", 0.0, 0.6667, 0.5426], ["C", 0.0, 0.1667, 0.5426], ["Si", 0.1667, 0.5, 0.5003], ["Si", 0.3333, 0.8333, 0.5003], ["Si", 0.1667, 1.0, 0.5003], ["Si", 0.3333, 0.3333, 0.5003], ["Si", 0.5, 0.6667, 0.5003], ["Si", 0.5, 0.1667, 0.5003], ["Si", 0.6667, 0.5, 0.5003], ["Si", 0.8333, 0.8333, 0.5003], ["Si", 0.6667, 1.0, 0.5003], ["Si", 0.8333, 0.3333, 0.5003], ["Si", 0.0, 0.6667, 0.5003], ["Si", 0.0, 0.1667, 0.5003], ["C", 0.1667, 0.6667, 0.4862], ["C", 0.3333, 0.0, 0.4862], ["C", 0.1667, 0.1667, 0.4862], ["C", 0.3333, 0.5, 0.4862], ["C", 0.5, 0.8333, 0.4862], ["C", 0.5, 0.3333, 0.4862], ["C", 0.6667, 0.6667, 0.4862], ["C", 0.8333, 0.0, 0.4862], ["C", 0.6667, 0.1667, 0.4862], ["C", 0.8333, 0.5, 0.4862], ["C", 0.0, 0.8333, 0.4862], ["C", 0.0, 0.3333, 0.4862], ["Si", 0.1667, 0.6667, 0.4439], ["Si", 0.3333, 0.0, 0.4439], ["Si", 0.1667, 0.1667, 0.4439], ["Si", 0.3333, 0.5, 0.4439], ["Si", 0.5, 0.8333, 0.4439], ["Si", 0.5, 0.3333, 0.4439], ["Si", 0.6667, 0.6667, 0.4439], ["Si", 0.8333, 0.0, 0.4439], ["Si", 0.6667, 0.1667, 0.4439], ["Si", 0.8333, 0.5, 0.4439], ["Si", 0.0, 0.8333, 0.4439], ["Si", 0.0, 0.3333, 0.4439], ["C", 1.0, 0.5, 0.43], ["C", 0.1667, 0.8333, 0.43], ["C", 0.0, 0.0, 0.43], ["C", 0.1667, 0.3333, 0.43], ["C", 0.3333, 0.6667, 0.43], ["C", 0.3333, 0.1667, 0.43], ["C", 0.5, 0.5, 0.43], ["C", 0.6667, 0.8333, 0.43], ["C", 0.5, 1.0, 0.43], ["C", 0.6667, 0.3333, 0.43], ["C", 0.8333, 0.6667, 0.43], ["C", 0.8333, 0.1667, 0.43], ["Si", 1.0, 0.5, 0.3876], ["Si", 0.1667, 0.8333, 0.3876], ["Si", 0.0, 0.0, 0.3876], ["Si", 0.1667, 0.3333, 0.3876], ["Si", 0.3333, 0.6667, 0.3876], ["Si", 0.3333, 0.1667, 0.3876], ["Si", 0.5, 0.5, 0.3876], ["Si", 0.6667, 0.8333, 0.3876], ["Si", 0.5, 1.0, 0.3876], ["Si", 0.6667, 0.3333, 0.3876], ["Si", 0.8333, 0.6667, 0.3876], ["Si", 0.8333, 0.1667, 0.3876], ["C", 0.1667, 0.6667, 0.3735], ["C", 0.3333, 0.0, 0.3735], ["C", 0.1667, 0.1667, 0.3735], ["C", 0.3333, 0.5, 0.3735], ["C", 0.5, 0.8333, 0.3735], ["C", 0.5, 0.3333, 0.3735], ["C", 0.6667, 0.6667, 0.3735], ["C", 0.8333, 0.0, 0.3735], ["C", 0.6667, 0.1667, 0.3735], ["C", 0.8333, 0.5, 0.3735], ["C", 0.0, 0.8333, 0.3735], ["C", 0.0, 0.3333, 0.3735], ["H", 0.1667, 0.6667, 0.3496], ["H", 0.3333, 0.0, 0.3496], ["H", 0.1667, 0.1667, 0.3496], ["H", 0.3333, 0.5, 0.3496], ["H", 0.5, 0.8333, 0.3496], ["H", 0.5, 0.3333, 0.3496], ["H", 0.6667, 0.6667, 0.3496], ["H", 0.8333, 0.0, 0.3496], ["H", 0.6667, 0.1667, 0.3496], ["H", 0.8333, 0.5, 0.3496], ["H", 0.0, 0.8333, 0.3496], ["H", 0.0, 0.3333, 0.3496], ["Si", 0.9994, 0.5026, 0.9996], ["Si", 0.1642, 0.8313, 0.0008], ["Si", 0.9981, 0.9982, 0.998], ["Si", 0.1658, 0.3283, 0.0001], ["Si", 0.3328, 0.6623, 0.9987], ["Si", 0.3314, 0.1633, 0.0014], ["Si", 0.5036, 0.4976, 0.9992], ["Si", 0.6646, 0.8323, 0.9997], ["Si", 0.489, 0.9908, 0.0018], ["Si", 0.6658, 0.3319, 0.0006], ["Si", 0.8317, 0.664, 0.9988], ["Si", 0.8399, 0.1708, 0.0015], ["C", 0.1685, 0.6667, 0.0136], ["C", 0.3289, 0.9966, 0.0155], ["C", 0.1641, 0.1634, 0.0141], ["C", 0.3341, 0.4957, 0.0124], ["C", 0.4971, 0.8291, 0.014], ["C", 0.4987, 0.3313, 0.0144], ["C", 0.666, 0.6659, 0.0136], ["C", 0.8331, 0.9994, 0.0136], ["C", 0.6639, 0.1613, 0.0131], ["C", 0.8323, 0.4988, 0.0146], ["C", 0.9973, 0.8315, 0.0131], ["C", 0.0043, 0.3369, 0.0144], ["Si", 0.1671, 0.6667, 0.056], ["Si", 0.3321, 0.9989, 0.057], ["Si", 0.1657, 0.1658, 0.0562], ["Si", 0.3337, 0.499, 0.0557], ["Si", 0.4992, 0.8322, 0.0562], ["Si", 0.4998, 0.3336, 0.0564], ["Si", 0.6666, 0.6663, 0.0559], ["Si", 0.8335, 0.9996, 0.056], ["Si", 0.666, 0.1655, 0.0562], ["Si", 0.8333, 0.5002, 0.0562], ["Si", 0.999, 0.8328, 0.0558], ["Si", 0.0012, 0.3344, 0.0564], ["C", 0.1667, 0.5, 0.0703], ["C", 0.3333, 0.8333, 0.0703], ["C", 0.1667, 1.0, 0.0703], ["C", 0.3333, 0.3333, 0.0703], ["C", 0.5, 0.6667, 0.0703], ["C", 0.5, 0.1667, 0.0703], ["C", 0.6667, 0.5, 0.0703], ["C", 0.8333, 0.8333, 0.0703], ["C", 0.6667, 1.0, 0.0703], ["C", 0.8333, 0.3333, 0.0703], ["C", 0.0, 0.6667, 0.0703], ["C", 0.0, 0.1667, 0.0703], ["Si", 0.1667, 0.5, 0.1126], ["Si", 0.3333, 0.8333, 0.1126], ["Si", 0.1667, 1.0, 0.1126], ["Si", 0.3333, 0.3333, 0.1126], ["Si", 0.5, 0.6667, 0.1126], ["Si", 0.5, 0.1667, 0.1126], ["Si", 0.6667, 0.5, 0.1126], ["Si", 0.8333, 0.8333, 0.1126], ["Si", 0.6667, 1.0, 0.1126], ["Si", 0.8333, 0.3333, 0.1126], ["Si", 0.0, 0.6667, 0.1126], ["Si", 0.0, 0.1667, 0.1126], ["C", 0.1667, 0.6667, 0.1267], ["C", 0.3333, 0.0, 0.1267], ["C", 0.1667, 0.1667, 0.1267], ["C", 0.3333, 0.5, 0.1267], ["C", 0.5, 0.8333, 0.1267], ["C", 0.5, 0.3333, 0.1267], ["C", 0.6667, 0.6667, 0.1267], ["C", 0.8333, 0.0, 0.1267], ["C", 0.6667, 0.1667, 0.1267], ["C", 0.8333, 0.5, 0.1267], ["C", 0.0, 0.8333, 0.1267], ["C", 0.0, 0.3333, 0.1267], ["Si", 0.1667, 0.6667, 0.1689], ["Si", 0.3333, 0.0, 0.1689], ["Si", 0.1667, 0.1667, 0.1689], ["Si", 0.3333, 0.5, 0.1689], ["Si", 0.5, 0.8333, 0.1689], ["Si", 0.5, 0.3333, 0.1689], ["Si", 0.6667, 0.6667, 0.1689], ["Si", 0.8333, 0.0, 0.1689], ["Si", 0.6667, 0.1667, 0.1689], ["Si", 0.8333, 0.5, 0.1689], ["Si", 0.0, 0.8333, 0.1689], ["Si", 0.0, 0.3333, 0.1689], ["C", 1.0, 0.5, 0.1829], ["C", 0.1667, 0.8333, 0.1829], ["C", 0.0, 0.0, 0.1829], ["C", 0.1667, 0.3333, 0.1829], ["C", 0.3333, 0.6667, 0.1829], ["C", 0.3333, 0.1667, 0.1829], ["C", 0.5, 0.5, 0.1829], ["C", 0.6667, 0.8333, 0.1829], ["C", 0.5, 1.0, 0.1829], ["C", 0.6667, 0.3333, 0.1829], ["C", 0.8333, 0.6667, 0.1829], ["C", 0.8333, 0.1667, 0.1829], ["Si", 1.0, 0.5, 0.2252], ["Si", 0.1667, 0.8333, 0.2252], ["Si", 0.0, 0.0, 0.2252], ["Si", 0.1667, 0.3333, 0.2252], ["Si", 0.3333, 0.6667, 0.2252], ["Si", 0.3333, 0.1667, 0.2252], ["Si", 0.5, 0.5, 0.2252], ["Si", 0.6667, 0.8333, 0.2252], ["Si", 0.5, 1.0, 0.2252], ["Si", 0.6667, 0.3333, 0.2252], ["Si", 0.8333, 0.6667, 0.2252], ["Si", 0.8333, 0.1667, 0.2252], ["C", 0.1667, 0.6667, 0.2393], ["C", 0.3333, 0.0, 0.2393], ["C", 0.1667, 0.1667, 0.2393], ["C", 0.3333, 0.5, 0.2393], ["C", 0.5, 0.8333, 0.2393], ["C", 0.5, 0.3333, 0.2393], ["C", 0.6667, 0.6667, 0.2393], ["C", 0.8333, 0.0, 0.2393], ["C", 0.6667, 0.1667, 0.2393], ["C", 0.8333, 0.5, 0.2393], ["C", 0.0, 0.8333, 0.2393], ["C", 0.0, 0.3333, 0.2393], ["H", 0.1667, 0.6667, 0.2633], ["H", 0.3333, 0.0, 0.2633], ["H", 0.1667, 0.1667, 0.2633], ["H", 0.3333, 0.5, 0.2633], ["H", 0.5, 0.8333, 0.2633], ["H", 0.5, 0.3333, 0.2633], ["H", 0.6667, 0.6667, 0.2633], ["H", 0.8333, 0.0, 0.2633], ["H", 0.6667, 0.1667, 0.2633], ["H", 0.8333, 0.5, 0.2633], ["H", 0.0, 0.8333, 0.2633], ["H", 0.0, 0.3333, 0.2633], ["O", 0.0257, 0.5016, 0.7159], ["Zr", 0.4157, 0.8873, 0.8066], ["O", 0.8225, 0.177, 0.6491], ["Zr", 0.5094, 0.7914, 0.6839], ["O", 0.0447, 0.8227, 0.7585], ["Zr", 0.2203, 0.9808, 0.7375], ["O", 0.6994, 0.3684, 0.8442], ["O", 0.4932, 0.3622, 0.6952], ["O", 0.2718, 0.9533, 0.7877], ["O", 0.6707, 0.1182, 0.8676], ["O", 0.7447, 0.5314, 0.7217], ["O", 0.3111, 0.6768, 0.7077], ["Zr", 0.9436, 0.4694, 0.7701], ["O", 0.191, 0.1291, 0.7642], ["O", 0.3241, 0.1665, 0.6486], ["O", 0.0522, 0.944, 0.8279], ["Zr", 0.4453, 0.6266, 0.9269], ["Zr", 0.2339, 0.5306, 0.7421], ["O", 0.7139, 0.0167, 0.9179], ["O", 0.5819, 0.9485, 0.712], ["O", 0.3398, 0.6512, 0.9625], ["O", 0.0013, 0.008, 0.648], ["N", 0.9952, 0.0048, 0.9594], ["O", 0.3706, 0.7062, 0.8961], ["O", 0.4369, 0.2853, 0.8792], ["O", 0.1413, 0.8146, 0.7046], ["O", 0.6387, 0.7019, 0.9108], ["O", 0.5042, 0.1208, 0.9142], ["Si", 0.2961, 0.2859, 0.8912], ["O", 0.8433, 0.9794, 0.8793], ["O", 0.505, 0.5032, 0.6497], ["N", 0.6429, 0.6425, 0.7813], ["O", 0.4876, 0.391, 0.8098], ["O", 0.1645, 0.4821, 0.8528], ["O", 0.2153, 0.1477, 0.9164], ["Zr", 0.204, 0.6683, 0.873], ["O", 0.1976, 0.8371, 0.9054], ["O", 0.5285, 0.4985, 0.9612], ["O", 0.8364, 0.6797, 0.6509], ["Zr", 0.6031, 0.3085, 0.7239], ["O", 0.8538, 0.7935, 0.7054], ["Si", 0.6767, 0.4889, 0.9478], ["Zr", 0.0216, 0.8826, 0.6777], ["O", 0.719, 0.2267, 0.696], ["O", 0.5569, 0.66, 0.7054], ["O", 0.0124, 0.5054, 0.6505], ["O", 0.934, 0.8069, 0.9059], ["Zr", 0.3105, 0.0079, 0.9336], ["O", 0.9311, 0.6723, 0.8447], ["Zr", 0.2841, 0.2774, 0.6795], ["Zr", 0.6277, 0.2962, 0.8855], ["Zr", 0.9508, 0.2837, 0.7119], ["O", 0.545, 0.8519, 0.8312], ["O", 0.9256, 0.2314, 0.86], ["Zr", 0.6807, 0.8382, 0.8019], ["O", 0.1672, 0.0735, 0.7016], ["O", 0.0032, 0.1932, 0.9163], ["O", 0.6532, 0.8217, 0.6504], ["Si", 0.8065, 0.1155, 0.8874], ["O", 0.8664, 0.9084, 0.7743], ["N", 0.8226, 0.6514, 0.9599], ["N", 0.6626, 0.3332, 0.9624], ["O", 0.1545, 0.31, 0.962], ["Zr", 0.8007, 0.878, 0.9276], ["N", 0.4542, 0.1033, 0.7428], ["O", 0.8541, 0.1982, 0.9651], ["N", 0.546, 0.1125, 0.8041], ["O", 0.5074, 0.3637, 0.7573], ["O", 0.1811, 0.3307, 0.6488], ["Zr", 0.1468, 0.654, 0.6805], ["O", 0.1624, 0.6246, 0.771], ["Zr", 0.0711, 0.7921, 0.8061], ["O", 0.6662, 0.3169, 0.6478], ["O", 0.6592, 0.8325, 0.9633], ["Zr", 0.4132, 0.1788, 0.7867], ["Si", 0.493, 0.4809, 0.779], ["O", 0.1637, 0.8361, 0.9634], ["Zr", 0.8274, 0.7218, 0.7509], ["N", 0.0045, 0.5172, 0.9615], ["Si", 0.0969, 0.1588, 0.9406], ["Zr", 0.7308, 0.5547, 0.8214], ["Zr", 0.6593, 0.1422, 0.9457], ["Zr", 0.9165, 0.848, 0.8618], ["O", 0.3218, 0.4265, 0.9097], ["O", 0.9106, 0.3804, 0.8086], ["O", 0.229, 0.7786, 0.8333], ["Zr", 0.0071, 0.3836, 0.9313], ["O", 0.5363, 0.0274, 0.6507], ["O", 0.0428, 0.3392, 0.7561], ["O", 0.8077, 0.2743, 0.9095], ["O", 0.354, 0.4898, 0.7692], ["O", 0.0397, 0.5503, 0.9032], ["O", 0.7637, 0.2911, 0.7503], ["Si", 0.6804, 0.1822, 0.6614], ["Zr", 0.0115, 0.6901, 0.9322], ["O", 0.4688, 0.9867, 0.9645], ["O", 0.3226, 0.1486, 0.9654], ["Zr", 0.7482, 0.2032, 0.8257], ["O", 0.7323, 0.7393, 0.8371], ["N", 0.871, 0.605, 0.7866], ["Zr", 0.6434, 0.0539, 0.7504], ["O", 0.5274, 0.8569, 0.7725], ["O", 0.0816, 0.2492, 0.8128], ["O", 0.8574, 0.1018, 0.7356], ["O", 0.1832, 0.2475, 0.8644], ["O", 0.7855, 0.0742, 0.7954], ["Si", 0.0935, 0.3101, 0.8464], ["O", 0.1657, 0.3484, 0.7072], ["Zr", 0.005, 0.1367, 0.7753], ["O", 0.1415, 0.8139, 0.6492], ["O", 0.6951, 0.472, 0.9121], ["O", 0.3294, 0.6934, 0.6506], ["Zr", 0.6653, 0.5884, 0.6837]]}, "definitions": "The barrier for holes is the channel's valence edge less the insulator's, and that for electrons is the insulator's conduction edge less the channel's. By our own rule, the glass's valence edge passes over one filled level for every 20 anions, which in oxides usually puts it 0.2 to 0.7 eV under the highest, and with nitrogen can put it further. Its conduction edge passes over up to as many empty levels that are spread over fewer than ten atoms.", "run_times": ["r²SCAN and HSE06 on the channel's crystal (8 atoms): 8 s on 16 vCPUs (Intel Xeon).", "melt, quench and vibrations of the glass with PET-MAD, 6 runs (102 atoms): 1,343 to 1,429 s each on 4 vCPUs (AMD EPYC).", "r²SCAN relaxation of the glass in the DFT code, 6 runs (102 atoms): 193 to 798 s each on 16 vCPUs (AMD EPYC, Intel Xeon).", "levels of the glass in the DFT code, once with HSE06 and twice with dielectric-dependent PBE0, 6 runs (102 atoms): 221 to 523 s each on 16 vCPUs (AMD EPYC, Intel Xeon).", "melt and quench of the insulator on the channel with PET-MAD, 10 runs (281 atoms): 931 to 1,054 s each on 16 vCPUs (AMD EPYC, Intel Xeon).", "r²SCAN relaxation of the stack in the DFT code, 10 runs (377 atoms): 190 to 599 s each on 16 vCPUs (Intel Xeon)."]}